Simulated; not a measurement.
{"formula": "RhAl", "space_group": "Pm-3m", "property": "Bader charges", "method": {"name": "r²SCAN, with Bader's analysis of the density", "program": "our DFT code", "known_error": "In our tests on over 100 crystals, our DFT code's and VASP's mean charges of an element differed by 0.01 e in the median, and by about 0.3 e at most, in perchlorates, where our DFT code's match a calculation with all the electrons."}, "notes": ["A Bader charge is not an oxidation state: in a salt it's usually smaller, and in an alloy it also counts how the atoms share the space.", "Our own script averages the atoms' charges, and gives any maximum of the density on a bond between two like atoms of a non-metal or metalloid to those atoms.", "Electrons between the atoms, as in an electride, count as an atom's unless the density has a maximum there."], "structure": {"cell": {"a": 2.978}, "sites": [["Rh", "1a", 0, 0, 0], ["Al", "1b", 0.5, 0.5, 0.5]], "relaxed_in": "r²SCAN", "starting_structure": "a calculated one from the Materials Project"}, "values": {"mean_charges_e": {"Rh": -2.09, "Al": 2.09}, "mean_basin_volumes_Å3": {"Rh": 21.4, "Al": 5.0}}, "ground_state": {"method": "r²SCAN", "program": "our DFT code", "energy_above_hull_meV_per_atom": 0, "magnetic_order": "none"}, "run_times": {"this_property": ["Our DFT code, r²SCAN single point with Bader charges (2 atoms, 8,788 k-points): 6 s on 4 vCPUs (AMD EPYC)."]}}